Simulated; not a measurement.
{"formula": "GdScH2Br4", "space_group": "P-6m2", "property": "refractive index and optical absorption", "method": {"name": "r²SCAN+rVV10 by independent particles, moved to HSE06's gap, without excitons, local fields, phonons or spin–orbit coupling", "program": "dft", "known_error": "We have no test on magnets, and in our tests on 54 other crystals with direct gaps over 1.2 eV, it missed the refractive index measured below the gap by 3% on average."}, "notes": ["In a magnet one shift for all transitions is crude, and those within an ion's own shell, which colour many such crystals, are missing. Local fields would lower the index and the absorption most for light polarised perpendicular to its layers. In our tests on four layered semiconductors, that index less the one within the layers was 0.2 to 0.6 too high, so a large birefringence may be half the real one, and a small one many times too small or of the wrong sign. r²SCAN+rVV10 misplaces the f levels of Gd, so the transitions from or to them are unreliable.", "The onsets share the error of HSE06's gap. In our tests on 150 semiconductors to which it gave 1 to 4 eV, HSE06 missed the measured gap by 0.3 eV on average, and was up to about 1 eV too narrow in ionic ones.", "The remaining notes are on the crystal's structure and ground state.", "The gap of a halide in r²SCAN+rVV10 is typically 25 to 35% too narrow, by our tests.", "r²SCAN+rVV10 can choose the wrong magnetic order, or give one to a crystal that really has none."], "values": {"refractive_index_at_long_wavelengths": 2.18, "electronic_permittivity": 4.76, "refractive_index_at_589_nm": 2.27, "refractive_index_at_589_nm_by_polarisation": {"across c": 2.32, "along c": 2.17}, "birefringence_at_long_wavelengths": 0.111, "birefringence_at_589_nm": 0.147, "abbe_number": 17, "onset_of_direct_absorption_at_1_per_μm_eV": 3.72, "onset_above_band_gap_eV": 0.0, "onset_of_direct_absorption_at_10_per_μm_eV": 3.73, "direct_absorption_at_589_nm_per_μm": 0, "efficiency_of_an_ideal_solar_cell_0.5_μm_thick_by_direct_absorption_percent": 0.5}, "structure": {"cell": {"a": 3.73, "c": 13.911}, "sites": [["Gd", "1a", 0, 0, 0], ["Sc", "1b", 0, 0, 0.5], ["H", "1c", "1/3", "2/3", 0], ["H", "1f", "2/3", "1/3", 0.5], ["Br", "2h", "1/3", "2/3", 0.3707], ["Br", "2i", "2/3", "1/3", 0.1411]], "relaxed_in": "r²SCAN+rVV10", "starting_structure": "a calculated one from the Open Quantum Materials Database"}, "ground_state": {"method": "r²SCAN+rVV10", "program": "dft", "energy_above_hull_meV_per_atom": 23, "magnetic_order": "antiferromagnetic"}, "notes_on_the_results": {"notes": ["Every transition is moved up by 0.68 eV, which makes the least direct gap 3.72 eV, as in HSE06. That is also its band gap.", "The transition across r²SCAN+rVV10's least direct gap is allowed: its Kane energy 2|p|²/m is 2.67 eV, as a mean over polarisations (4.0 across c and 0.00 along c). That is summed over the 2 transitions within about 0.03 eV of the lowest.", "Some polarisation reaches 1 per μm at 3.72 eV, and at 3.88 eV all of them do, a spread of 0.16 eV. By axis, it is first reached at 3.72 eV across c and 3.88 eV along c.", "Up to 11 eV, the mean ε₂, smoothed by 0.1 eV, has 6 peaks, of which the lowest in energy and the most prominent are 2.3 at 3.9 eV, 6.1 at 5.5 eV, 5.5 at 7.2 eV and 5.0 at 8.8 eV."]}, "run_times": {"this_property": ["HSE06 single point with band energies (32 atoms, 8 k-points, bands at 7 k-points, spin-polarised): 1.8 min on 16 vCPUs (AMD EPYC).", "r²SCAN+rVV10 single point with independent-particle optics (32 atoms, 144 k-points, 313 bands, k·p interpolation between the k-points, spin-polarised): 5.4 min on 16 vCPUs (AMD EPYC).", "r²SCAN+rVV10 single point with independent-particle optics (32 atoms, 144 k-points, 1 k-point for the optics, 127 empty bands, spin-polarised): 8.4 min on 16 vCPUs (Intel Xeon).", "Together these used 4.2 vCPU-hours."]}}